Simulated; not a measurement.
{"formula": "C11H16N2O3", "space_group": "P-1", "property": "Bader charges", "method": {"name": "r²SCAN+rVV10, with Bader's analysis of the density", "program": "our DFT code", "known_error": "In our tests on over 100 crystals, our DFT code's and VASP's mean charges of an element differed by 0.01 e in the median, and by about 0.3 e at most, in perchlorates, where our DFT code's match a calculation with all the electrons."}, "notes": ["Sites are numbered by element in the order of the structure's list, and are given only where an element's atoms differ by 0.05 e or more.", "A Bader charge is not an oxidation state: in a salt it's usually smaller, and in an alloy it also counts how the atoms share the space.", "Our own script averages the atoms' charges, and gives any maximum of the density on a bond between two like atoms of a non-metal or metalloid to those atoms.", "The remaining notes are on the crystal's structure and ground state.", "In a crystal of molecules, the gap in r²SCAN+rVV10 was typically 35 to 45% narrower than by G₀W₀ in our tests."], "structure": {"cell": {"a": 8.121, "b": 8.699, "c": 9.174, "alpha": 63.9, "beta": 66.31, "gamma": 67.1}, "sites": [["C", "2i", 0.052, 0.1279, 0.1754], ["C", "2i", 0.0558, 0.1975, 0.0072], ["C", "2i", 0.1059, 0.7818, 0.0445], ["C", "2i", 0.2045, 0.1088, 0.2298], ["C", "2i", 0.1984, 0.6077, 0.475], ["C", "2i", 0.202, 0.5235, 0.6578], ["C", "2i", 0.2513, 0.6071, 0.0386], ["C", "2i", 0.359, 0.1655, 0.0969], ["C", "2i", 0.3573, 0.2367, 0.9319], ["C", "2i", 0.3544, 0.3375, 0.4273], ["C", "2i", 0.3615, 0.2405, 0.6092], ["H", "2i", 0.0584, 0.7905, 0.1705], ["H", "2i", 0.0708, 0.6057, 0.4618], ["H", "2i", 0.0929, 0.9688, 0.5927], ["H", "2i", 0.0769, 0.5882, 0.7365], ["H", "2i", 0.1677, 0.8918, 0.9554], ["H", "2i", 0.1949, 0.4943, 0.129], ["H", "2i", 0.2045, 0.7451, 0.4276], ["H", "2i", 0.2306, 0.3305, 0.412], ["H", "2i", 0.2965, 0.5973, 0.913], ["H", "2i", 0.3246, 0.5393, 0.667], ["H", "2i", 0.346, 0.1071, 0.65], ["H", "2i", 0.3722, 0.5958, 0.0703], ["H", "2i", 0.4699, 0.2873, 0.8296], ["H", "2i", 0.4787, 0.1551, 0.1286], ["H", "2i", 0.4777, 0.2754, 0.3453], ["H", "2i", 0.4972, 0.2295, 0.6172], ["O", "2i", 0.1012, 0.9214, 0.7103], ["O", "2i", 0.1979, 0.0475, 0.3846], ["O", "2i", 0.356, 0.5177, 0.3732], ["N", "2i", 0.2094, 0.2525, 0.888], ["N", "2i", 0.2056, 0.3357, 0.7164]], "relaxed_in": "r²SCAN+rVV10", "starting_structure": "a measured one from the Crystallography Open Database"}, "values": {"mean_charges_e": {"C": 0.36, "H": 0.08, "O": -1.2, "N": -0.85}, "charges_of_unlike_sites_e": {"C1": 0.58, "C2": 0.43, "C3": 0.06, "C4": 0.9, "C5": 0.49, "C6": 0.32, "C7": -0.01, "C8": -0.01, "C9": 0.4, "C10": 0.51, "C11": 0.33, "H1": 0.06, "H2": 0.02, "H3": 0.66, "H4": 0.04, "H5": 0.03, "H6": 0.01, "H7": 0.07, "H8": 0.04, "H9": 0.01, "H10": 0.04, "H11": 0.06, "H12": 0.03, "H13": 0.13, "H14": 0.06, "H15": 0.05, "H16": 0.03, "O1": -1.23, "O2": -1.26, "O3": -1.13, "N1": -1.0, "N2": -0.71}, "mean_basin_volumes_Å3": {"C": 8.4, "H": 6.0, "O": 15.8, "N": 10.1}}, "ground_state": {"method": "r²SCAN+rVV10", "program": "our DFT code", "energy_above_hull_meV_per_atom": 216, "magnetic_order": "none"}, "notes_on_the_results": {"notes": ["The remaining notes are on the crystal's structure and ground state.", "Its volume ends 5% smaller than in the measured structure from which it began. The calculation leaves out thermal and zero-point expansion."]}, "run_times": {"this_property": ["Our DFT code, r²SCAN+rVV10 single point with Bader charges (64 atoms, 80 k-points): 43 s on 16 vCPUs (Intel Xeon)."]}}